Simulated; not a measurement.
{"formula": "Tl3PaPu3S8", "space_group": "R-3m", "property": "refractive index and optical absorption", "method": {"name": "r²SCAN+rVV10 by independent particles, moved to HSE06's gap, without excitons, local fields, phonons or spin–orbit coupling", "program": "dft", "known_error": "We have no test on magnets, and in our tests on 54 other crystals with direct gaps over 1.2 eV, it missed the refractive index measured below the gap by 3% on average."}, "notes": ["Spin–orbit coupling, which is left out, splits a partly filled f shell, and may change the gap and this spectrum markedly.", "The onsets share the error of HSE06's gap. We have no test on such magnets, and in our tests on four magnetic dioxides of actinides HSE06 missed the measured gap by 0.3 eV on average.", "The remaining notes are on the crystal's structure and ground state.", "Few compounds of Pa have been made, so a missing competing phase is likelier than usual.", "A partly filled 5f shell has several states in r²SCAN, and a calculation can end in one that is up to 0.1 eV per atom above the lowest, with another gap and another ranking of the magnetic orders.", "The ground state's moments on protactinium and plutonium are the spins alone, without the orbital moments that spin–orbit coupling brings. The real moments on protactinium and plutonium, and their order, may be quite different, or they may vanish.", "r²SCAN puts the filled 5f levels of protactinium and plutonium too high and the empty ones too low, so the real gap may be much wider than r²SCAN's.", "r²SCAN+rVV10 can choose the wrong magnetic order, or give one to a crystal that really has none."], "caution": "The crystal's structure or ground state is in some doubt; see the notes after the results.", "structure": {"cell": {"a": 8.19, "c": 22.161}, "sites": [["Tl", "9d", 0.5, 0, 0.5], ["Pa", "3a", 0, 0, 0], ["Pu", "9e", 0.5, 0, 0], ["S", "6c", 0, 0, 0.2671], ["S", "18h", 0.1615, 0.8385, 0.0661]], "relaxed_in": "r²SCAN+rVV10", "starting_structure": "a calculated one from the Alexandria database"}, "values": {"refractive_index_at_long_wavelengths": 2.56, "electronic_permittivity": 6.54, "refractive_index_at_589_nm": 2.56, "refractive_index_at_589_nm_by_polarisation": {"across c": 2.75, "along c": 2.46}, "birefringence_at_long_wavelengths": 0.31, "birefringence_at_589_nm": 0.295, "abbe_number": null, "onset_of_direct_absorption_at_1_per_μm_eV": 1.83, "onset_above_band_gap_eV": 0.02, "onset_of_direct_absorption_at_10_per_μm_eV": 1.87, "direct_absorption_at_589_nm_per_μm": 28, "efficiency_of_an_ideal_solar_cell_0.5_μm_thick_by_direct_absorption_percent": 23.2}, "ground_state": {"method": "r²SCAN+rVV10", "program": "dft", "energy_above_hull_meV_per_atom": 36, "magnetic_order": "antiferromagnetic", "kind_of_order_is_decided_in_this_method": false}, "notes_on_the_results": {"notes": ["Every transition is moved up by 1.59 eV, which makes the least direct gap 1.81 eV, as in HSE06. That is also its band gap.", "The transition across r²SCAN+rVV10's least direct gap is forbidden or nearly so: its Kane energy 2|p|²/m is under 0.01 eV. The first transition at that point whose mean Kane energy is 1 eV or more lies 2.53 eV higher. But absorption is strong just above that gap, so the transition across the least direct gap doesn't describe the edge.", "Some polarisation reaches 1 per μm at 1.83 eV, and at 2.69 eV all of them do, a spread of 0.86 eV. By axis, it is first reached at 1.83 eV across c and 2.69 eV along c. In between, the strongest absorption falls back to 0.32 per μm, at 2.23 eV.", "Up to 9 eV, the mean ε₂, smoothed by 0.1 eV, has peaks of 4.7 at 2.0 eV, 3.0 at 3.0 eV, 3.2 at 4.4 eV and 11 at 6.9 eV.", "Light of 589 nm lies above the direct gap, so the index there is the real part of a complex one, which we haven't tested and which can change fast with the wavelength. The mean index doesn't rise from 656 nm to 486, where it is 3.77 and 2.70, so it has no Abbe number.", "Sunlight (AM1.5G) offers 19.4 mA/cm² above the band gap of 1.81 eV, of which a film 500 nm thick on a mirror, with no reflection at its front, absorbs 16.7. With only the radiative loss of a perfect absorber with that gap, a film's efficiency would be 23.2%. That is as uncertain as the absorption near the edge.", "The shift exceeds the gap that it corrects, so the strength of the absorption near the edge is uncertain. Where that absorption is strong, the index is uncertain too, even at long wavelengths. In a magnet one shift for all transitions is crude, and those within an ion's own shell, which colour many such crystals, are missing. With Tl, Pa and Pu, spin–orbit coupling could lower the edge by anything from almost nothing to about 1.2 eV, and no value from this spectrum is corrected for that. If p, d or f levels of Tl, Pa and Pu form a band edge, spin–orbit coupling mixes them, which can brighten a weak or forbidden transition, though not one that parity forbids, and can shrink the spread between polarisations. r²SCAN+rVV10 misplaces the f levels of Pa and Pu, so the transitions from or to them are unreliable.", "The remaining notes are on the crystal's structure and ground state.", "The magnetic order is undecided, since the lowest states are too close to rank with confidence.", "The ground state's band edges weren't searched for again with spin–orbit coupling, so its gap with that may be too wide."]}, "run_times": {"this_property": ["HSE06 single point with band energies, 2 runs (30 atoms, 16 k-points, bands at 2 k-points, spin-polarised): 8.5 to 18 min each on 32 vCPUs.", "PBEsol+U single point, 6 runs (30 atoms, 4 k-points, spin-polarised): 42 s to 13 min each on 4 vCPUs (Intel Xeon), summing to 48 min.", "PBEsol+U search for the lowest filling of the orbitals (30 atoms, 4 k-points, spin-polarised, light settings): 6.7 min on 4 vCPUs (Intel Xeon).", "r²SCAN+rVV10 single point with independent-particle optics, 2 runs (30 atoms, 49 k-points, spin-polarised): 83 s (1 k-point for the optics, 135 empty bands) and 18 min (247 empty bands, k·p interpolation between the k-points) on 16 vCPUs (AMD EPYC).", "Together these used 23 vCPU-hours."]}}